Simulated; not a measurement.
{"formula": "Rb4AsH", "space_group": "C2/c", "property": "refractive index and optical absorption", "method": {"name": "r²SCAN+rVV10 by independent particles, moved to HSE06's gap, without excitons, local fields, phonons or spin–orbit coupling", "program": "dft", "known_error": "In our tests on 54 crystals with direct gaps over 1.2 eV, it missed the refractive index measured below the gap by 3% on average, while Abbe numbers were about a quarter too high, and absorption near the edge was often only half the measured."}, "notes": ["Coordinates of k are in the reciprocal axes of the conventional cell."], "caution": "The crystal's structure or ground state is in some doubt; see the notes after the results.", "structure": {"cell": {"a": 10.12, "b": 16.571, "c": 7.52, "beta": 127.76}, "sites": [["Rb", "8f", 0.1381, 0.2063, 0.1258], ["Rb", "8f", 0.237, 0.4739, 0.2605], ["As", "4e", 0, 0.6323, 0.25], ["H", "4e", 0, 0.0732, 0.25]], "relaxed_in": "r²SCAN+rVV10", "starting_structure": "a calculated one from the Alexandria database"}, "values": {"refractive_index_at_long_wavelengths": 2.46, "electronic_permittivity": 6.07, "refractive_index_at_589_nm": 2.13, "refractive_index_at_589_nm_by_polarisation": {"along c": 1.96, "along b": 2.05, "perpendicular to the bc plane": 2.53}, "birefringence_at_long_wavelengths": 0.151, "birefringence_at_589_nm": 0.567, "abbe_number": null, "onset_of_direct_absorption_at_1_per_μm_eV": 1.02, "onset_above_band_gap_eV": 0.13, "onset_of_direct_absorption_at_10_per_μm_eV": 1.24, "direct_absorption_at_589_nm_per_μm": 20, "efficiency_of_an_ideal_solar_cell_0.5_μm_thick_by_direct_absorption_percent": 25.8}, "ground_state": {"method": "r²SCAN+rVV10", "program": "dft", "energy_above_hull_meV_per_atom": 56, "magnetic_order": "none"}, "notes_on_the_results": {"notes": ["Every transition is moved up by 0.29 eV, which makes the least direct gap 1.02 eV, as in HSE06. The band gap in HSE06 is 0.89 eV, and without phonons nothing is absorbed between the two.", "The transition across r²SCAN+rVV10's least direct gap, at a point near k = (0.14, 0, 0.02), is weak: its Kane energy 2|p|²/m is 0.36 eV, as a mean over polarisations. The first transition at that point whose mean Kane energy is 1 eV or more lies 1.22 eV higher.", "Some polarisation reaches 1 per μm at 1.02 eV, and at 1.16 eV all of them do, a spread of 0.14 eV. The first polarisation lies along b and the last along a, 90° apart.", "Up to 8 eV, the mean ε₂, smoothed by 0.1 eV, has peaks of 6.7 at 1.4 eV and 3.3 at 3.8 eV.", "Light of 589 nm lies above the direct gap, so the index there is the real part of a complex one, which we haven't tested and which can change fast with the wavelength. The mean index doesn't rise from 656 nm to 486, where it is 2.17 and 1.85, so it has no Abbe number.", "Sunlight (AM1.5G) offers 52.1 mA/cm² above the band gap of 0.89 eV, of which a film 500 nm thick on a mirror, with no reflection at its front, absorbs 46.6 by direct transitions. With only the radiative loss of a perfect absorber with that gap, a film's efficiency would be 25.8%.", "The onsets share the error of HSE06's gap. In our tests on 27 semiconductors to which it gave under 1 eV, HSE06 missed the measured gap by 0.2 eV on average.", "The remaining notes are on the crystal's structure and ground state.", "At its size, the gap in r²SCAN+rVV10 is typically 20 to 40% too narrow, by our tests, and can be under half the real one."]}, "run_times": {"this_property": ["HSE06 single point with band energies (12 atoms, 36 k-points, bands at 8 k-points): 28 s on 32 vCPUs (Intel Xeon).", "r²SCAN+rVV10 single point with independent-particle optics (12 atoms, 75 k-points, 135 bands, k·p interpolation between the k-points): 25 s on 16 vCPUs (Intel Xeon).", "r²SCAN+rVV10 single point with independent-particle optics (12 atoms, 75 k-points, 1 k-point for the optics, 22 empty bands): 11 s on 16 vCPUs (AMD EPYC).", "Together these used 25 vCPU-minutes."]}}